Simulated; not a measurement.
{"formula": "SrAgZnSn2", "space_group": "I-4m2", "property": "Mössbauer parameters", "of": {"nucleus": "119Sn"}, "method": {"name": "r²SCAN", "program": "dft", "known_error": "In our tests its isomer shifts missed 27 measured ones by 0.12 mm/s on average, and its splittings were typically a quarter off, and too large for tin(II)."}, "notes": ["The parameters are for atoms at rest. Velocities are for the γ ray of 23.87 keV. The splitting has the sign of eQVzz, for the excited level's tabulated quadrupole moment Q of −132 mb (Stone, IAEA, INDC(NDS)-0833, 2021).", "The isomer shift is against CaSnO₃ or SnO₂, from the density at the nucleus by a straight line that is fitted to the measured shifts of 27 sites. How well it ranks similar crystals hasn't been tested.", "Spin–orbit coupling is left out, which can move the gradients at and beside Sn. In our tests it moved some heavy elements' by next to nothing, and Bi's in Bi₂Se₃ by over half."], "structure": {"cell": {"a": 4.613, "c": 11.805}, "sites": [["Sr", "2a", 0, 0, 0], ["Ag", "2c", 0, 0.5, 0.25], ["Zn", "2d", 0, 0.5, 0.75], ["Sn", "4e", 0, 0, 0.3796]], "relaxed_in": "r²SCAN", "starting_structure": "a calculated one from the Open Quantum Materials Database"}, "values": {"sites": {"Sn": {"isomer_shift_mm_per_s": 1.9, "quadrupole_splitting_mm_per_s": -0.68, "Vzz_1e21_V_per_m2": 8.04, "asymmetry": 0.35, "Vzz_axis": "along c (towards a neighbouring Sn)"}}}, "ground_state": {"method": "r²SCAN", "program": "dft", "energy_above_hull_meV_per_atom": 5, "magnetic_order": "none"}, "notes_on_the_results": {"notes": ["By Löwdin's projections, Sn's valence shell holds 1.46 s and 3.32 p electrons, of which the p orbital along the axis of Vzz holds 0.96 electrons, and the two across it 1.18 each on average. These counts move charge from anions to cations, so they compare only between sites with like neighbours, and to about 0.03 electron. In our tests such counts followed large changes of a gradient, but not always those of about 10%. In a few test crystals an s electron was worth about +3.6 mm/s of shift, and a p electron −0.4."]}, "run_times": {"this_property": ["r²SCAN single point with electric field gradients, 2 runs (5 atoms): 29 s (1,600 k-points) and 53 s (3,200 k-points) on 4 vCPUs (AMD EPYC).", "r²SCAN single point (5 atoms, 864 k-points): 28 s on 4 vCPUs (AMD EPYC).", "Together these used 7.3 vCPU-minutes."]}}